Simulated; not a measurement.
{"formula": "BaMgAsF", "space_group": "P4/nmm", "property": "quasiparticle band gap", "method": {"name": "G₀W₀ from r²SCAN, without phonons or spin–orbit coupling, but for the values that name the coupling", "program": "dft", "known_error": "In our tests on 44 semiconductors without heavy atoms, none an oxide, G₀W₀ from r²SCAN missed the measured band gap by 0.15 eV on average, and was more often too wide."}, "notes": ["For the gap with spin–orbit coupling, each band edge is moved as the coupling moves it in r²SCAN.", "Excitons absorb light below this gap: in our calculations on halides by 0.1 eV in a network with a narrow gap, as in PbI₂, and by 0.5 to 2.3 eV where the gap is wide or the complexes are separate, as in NaCl, LiF and Cs₂TiBr₆.", "The DFT code gives the quasiparticle levels, and our own scripts extrapolate them in plane waves and k-points and interpolate them onto a denser mesh of k-points."], "caution": "Some of these results are doubtful; see the notes after them.", "values": {"band_gap_eV": 2.87, "gap_type": "direct, or nearly so", "valence_top_at": "Γ", "conduction_bottom_at": "Γ", "least_direct_gap_eV": 2.87, "numerical_error_eV": 0.07, "quasiparticle_weight_at_valence_top": 0.78, "quasiparticle_weight_at_conduction_bottom": 0.8, "gap_between_the_same_states_in_r²SCAN_eV": 1.95, "gap_between_the_same_states_with_bare_exchange_eV": 7.3, "band_gap_with_spin_orbit_eV": 2.78, "least_direct_gap_with_spin_orbit_eV": 2.78}, "structure": {"origin_choice": 2, "cell": {"a": 4.397, "c": 9.608}, "sites": [["Ba", "2c", 0.25, 0.25, 0.346], ["Mg", "2a", 0.75, 0.25, 0], ["As", "2c", 0.25, 0.25, 0.8401], ["F", "2b", 0.75, 0.25, 0.5]], "relaxed_in": "r²SCAN", "starting_structure": "a calculated one, made by putting other elements into a structure from the Materials Project or the Crystallography Open Database and relaxing it with the learned potential PET-OMat"}, "ground_state": {"method": "r²SCAN", "program": "dft", "energy_above_hull_meV_per_atom": 0, "band_gap_eV": 1.96, "magnetic_order": "none"}, "notes_on_the_results": {"notes": ["Other k-points, in another valley or along a flat band, lie so near an edge in energy that whether the gap is direct is too close to tell. Taken at face value, the valence band is 0.01 eV lower at Z than at Γ.", "On 32 k-points, with the screening and the empty bands cut off at 100 eV, G₀W₀'s gap is an unconverged 2.63 eV. Extrapolating the mesh, from 16 and 32 points, changes that by +0.05 eV. Extrapolating the basis, by runs with harder PAW files and cutoffs of up to 260 eV on a coarser mesh, and by a remainder that is fitted to higher cutoffs in small cells, changes it by +0.19 eV. The numerical error is about ±0.07 eV, mostly from the basis."]}, "run_times": {"this_property": ["G₀W₀@r²SCAN quasiparticle energies with their ground state, 6 runs (8 atoms): from 8 s (4 k-points, 464 bands, 100 eV screening cutoff) to 80 s (4 k-points, 1,810 bands, 260 eV screening cutoff) on 4 vCPUs (Intel Xeon), summing to 3.2 min.", "r²SCAN single point with band energies (8 atoms, 64 k-points, bands at 6 k-points): 8 s on 4 vCPUs (Intel Xeon).", "r²SCAN+SOC single point with band energies (8 atoms, 64 k-points, with a search for the band edges over many further k-points): 6 s on 16 vCPUs (AMD EPYC).", "Together these used 15 vCPU-minutes."]}}